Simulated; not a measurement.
{"formula": "Pd2AgBi2", "space_group": "Immm", "property": "electric field gradients and quadrupole couplings", "method": {"name": "r²SCAN", "program": "our DFT code", "known_error": "In our tests on 74 crystals, 83 quadrupole couplings of various elements lay typically 10% from the measured ones, and within 25% four times in five, though small ones can be far off."}, "notes": ["The gradients are for atoms at rest. Vzz is the tensor's principal value of largest size. A coupling is the size of eQVzz/h, for the isotope's tabulated quadrupole moment Q (Stone, IAEA, INDC(NDS)-0833, 2021, and for Bi arXiv:2503.19488). The gradients are calculated with harder PAW data than usual, which can change the gradients at elements other than Bi by about a tenth.", "Spin–orbit coupling is left out, which can move the gradients at and beside Bi. In our tests it moved some heavy elements' by next to nothing, and Bi's in Bi₂Se₃ by over half.", "The gradient at Pd is what is left of large parts that cancel. In our repeats of gradients over 0.3 × 10²¹ V/m² that passed our other checks, our DFT code's and VASP's sizes differed by over a quarter at 3 of 36 sites of Pd and 12 of 55 of Pt."], "caution": "Some of these results are doubtful; see the notes after them.", "values": {"sites": {"Pd": {"Vzz_1e21_V_per_m2": -4.91, "asymmetry": 0.3, "isotope": "105Pd", "quadrupole_coupling_size_MHz": 78.3, "highest_NQR_line_MHz": 23.1}, "Ag": {"Vzz_1e21_V_per_m2": 7.68, "asymmetry": 0.76}, "Bi": {"Vzz_1e21_V_per_m2": -11.3, "asymmetry": 0.78, "Vzz_axis": "along c", "isotope": "209Bi", "quadrupole_coupling_size_MHz": 115, "highest_NQR_line_MHz": 18.2}}}, "structure": {"cell": {"a": 4.134, "b": 6.244, "c": 8.151}, "sites": [["Pd", "4g", 0, 0.2803, 0], ["Ag", "2b", 0, 0.5, 0.5], ["Bi", "4i", 0, 0, 0.2935]], "relaxed_in": "r²SCAN", "starting_structure": "a calculated one from the Alexandria database"}, "ground_state": {"method": "r²SCAN", "program": "our DFT code", "energy_above_hull_meV_per_atom": 117, "magnetic_order": "none"}, "notes_on_the_results": {"notes": ["By Löwdin's projections, Bi's p orbital along the axis of Vzz holds 1.09 electrons, and the two across it 1.05 each on average. These counts move charge from anions to cations, so they compare only between sites with like neighbours, and to about 0.03 electron. In our tests an imbalance of under 0.2 electron followed the gradient poorly.", "At Pd and Ag, a coarser mesh of k-points may change the gradient by up to a quarter, or by 0.04 × 10²¹ V/m² where it is small."]}, "run_times": {"this_property": ["Our DFT code, r²SCAN single point with electric field gradients (5 atoms, 4,000 k-points, 800 eV cutoff): 57 s on 16 vCPUs (Intel Xeon).", "Our DFT code, r²SCAN single point with electric field gradients (5 atoms, 1,728 k-points, 800 eV cutoff): 43 s on 4 vCPUs (Intel Xeon).", "Our DFT code, r²SCAN single point (5 atoms, 864 k-points): 57 s on 4 vCPUs (Intel Xeon).", "Together these used 22 vCPU-minutes."]}}